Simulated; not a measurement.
{"material": "amorphous Si₀.₉Zn₀.₁O₁.₉ on monolayer MoS₂", "family": "amorphous insulators on monolayer channels", "design": {"channel": "MoS2", "host": "Si", "guest": "Zn", "share": 0.1, "nitrogen": 0}, "what": "one periodic stack of amorphous Si₀.₉Zn₀.₁O₁.₉ and monolayer MoS₂, with two interfaces", "formula": "Mo12Zn4H8O88S24Si40", "method": "A stack is periodic, with one perfect trigonal prismatic sheet of 12 formula units between the two faces of a film of the insulator. The film was melted and quenched alone by the learned potential PET-MAD, with every mass set to 25 u, and four hydrogens on each face, which extra anions balance (two H₂O in an oxide). Restraints kept it within 21 Å, the anions apart, and each hydrogen on an anion near its face. That potential, with D3's dispersion, laid the sheet on the film and set the stack's height. Then r²SCAN+rVV10 relaxed its atoms for up to about eight steps at Γ, and r²SCAN at one other k-point lined up the sheet and the film's middle by the potentials at their atoms. The insulator's edges are medians over 6 cells of the glass alone, which PET-MAD quenched and r²SCAN relaxed. They are from PBE0 with 1/ε∞ of exact exchange, in one snapshot of PET-MAD's zero-point and 300 K vibrations. The sheet is cut from the 2H crystal, as r²SCAN+rVV10 relaxes that. Its edges are the free sheet's in HSE06, each moved as spin–orbit coupling moves r²SCAN's. The code is our DFT code, but for the crystal, the spin–orbit shifts and the glass's ε∞, which are VASP's.", "check_against_measurements": {"summary": "This method failed its check, against 20 barriers for holes by photoemission on MoS₂ and WS₂ of one or more layers. A change of insulator was 1.31 eV off (root mean square), where 0.5 was allowed and predicting no change gives 1.28. The values were 1.0 eV off, and the worst, one each of TiO₂ and ZnO, 2.5 eV. Three changes of channel on silica were 0.95 eV off, against 0.57. Six conduction edges by internal photoemission were from 0.4 eV too low to 1.4 eV too high. These figures are from before hydrogen was tethered to the anions in the melt. The channel's gap, which the barrier for electrons subtracts, is unchecked, as are the density, the permittivity and the bonds.", "properties": {}}, "caveats": ["The barriers rest on the dipoles of the film's faces, which the potential and the assumed amount of hydrogen set, and the standard errors leave that out. The potential feels no long-range field, and nothing keeps a film unpolarised. So a stack's barriers are for the film's middle, between faces whose own can differ by 2 eV. An insulator that is grown on a sheet may meet it quite differently, and its screening of the sheet's gap isn't included.", "A stack has a gap if r²SCAN gives it over 0.3 eV at its one k-point. The others are averaged in, and the mean is unsound if they are the majority.", "By our own rule, a cell is partly crystallised if its cations' strongest Bragg peak is over half a perfect crystal's. Glassy ones have 0.15 to 0.4 of it, and some lie between.", "The hybrid's gaps of these glasses can miss those of real films by about 2 eV either way. Silica's is 9.9 eV against a measured 8.9 (Afanas'ev and Stesmans, 2000).", "The quick quench leaves defects in some films, such as molecules of water, or silicon with under four anions."], "against_photoemission": "This very pair wasn't compared. In the check's SiO₂ on monolayer MoS₂, the insulator's conduction edge over the channel's valence edge is 1.41 eV above one group's measured value. In the check's SiO₂ on multilayer MoS₂, the insulator's conduction edge over the channel's valence edge is 0.97 eV above one group's measured value. This design may miss by another amount.", "this_stack": {"electron_barrier_ev": 1.828, "hole_barrier_ev": 4.977, "r2scan_gap_at_one_k_point_ev": 2.036}, "mean_of_all_stacks": {"electron_barrier_ev": 2.503, "hole_barrier_ev": 4.311, "percent_with_a_gap": 100.0}, "partly_crystallised": false, "strongest_bragg_peak_of_the_cations": 0.197, "closest_pair_across_without_hydrogen": {"atoms": "S–O", "angstrom": 3.04}, "hydrogens_on_no_anion": 0, "oxygens_with_two_or_more_hydrogens": 1, "silicons_with_under_four_anions": 0, "quench_ps": 13.8, "structure_from_learned_potential": {"lattice_angstrom": [[11.0, 0.0, 0.0], [-5.5, 9.526, 0.0], [0.0, 0.0, 28.661]], "sites_fractional": [["Mo", 0.1733, 0.6802, 0.0554], ["S", 0.8392, 0.3462, 0.0011], ["S", 0.8401, 0.347, 0.1096], ["Mo", 0.3404, 0.0142, 0.0564], ["S", 0.0064, 0.6796, 0.0011], ["S", 0.006, 0.6794, 0.1093], ["Mo", 0.1744, 0.1803, 0.0556], ["S", 0.8395, 0.8461, 0.0021], ["S", 0.8411, 0.8467, 0.1091], ["Mo", 0.3403, 0.5128, 0.0552], ["S", 0.0071, 0.18, 0.0013], ["S", 0.0073, 0.1816, 0.1095], ["Mo", 0.5063, 0.8466, 0.0559], ["S", 0.1739, 0.5136, 0.0011], ["S", 0.1734, 0.5134, 0.1094], ["Mo", 0.5065, 0.3461, 0.0556], ["S", 0.1747, 0.0136, 0.0016], ["S", 0.1728, 0.0134, 0.1102], ["Mo", 0.6726, 0.679, 0.0559], ["S", 0.3407, 0.3465, 0.001], ["S", 0.3407, 0.3472, 0.1098], ["Mo", 0.84, 0.0135, 0.0557], ["S", 0.5071, 0.6806, 0.0016], ["S", 0.5055, 0.6792, 0.1099], ["Mo", 0.6734, 0.1801, 0.0557], ["S", 0.3404, 0.8493, 0.0023], ["S", 0.3394, 0.8464, 0.1102], ["Mo", 0.8395, 0.5126, 0.0553], ["S", 0.5065, 0.1795, 0.0017], ["S", 0.5078, 0.181, 0.1102], ["Mo", 0.0075, 0.8465, 0.0555], ["S", 0.6725, 0.5128, 0.0013], ["S", 0.6733, 0.5128, 0.1098], ["Mo", 0.0063, 0.3471, 0.0552], ["S", 0.6729, 0.0129, 0.0016], ["S", 0.6736, 0.0135, 0.1101], ["O", 0.1303, 0.9912, 0.6765], ["Si", 0.7442, 0.6805, 0.4028], ["O", 0.0738, 0.5628, 0.8963], ["O", 0.071, 0.5217, 0.6584], ["O", 0.7575, 0.7625, 0.8134], ["O", 0.3469, 0.875, 0.3346], ["Si", 0.2183, 0.522, 0.3209], ["O", 0.827, 0.4979, 0.667], ["Si", 0.2079, 0.7862, 0.5716], ["O", 0.0891, 0.8776, 0.7823], ["Si", 0.2411, 0.0502, 0.5373], ["Si", 0.4867, 0.4651, 0.7256], ["O", 0.9885, 0.0128, 0.8266], ["O", 0.4051, 0.5871, 0.553], ["Si", 0.2089, 0.0863, 0.3511], ["O", 0.6952, 0.7694, 0.2013], ["O", 0.1791, 0.1141, 0.5001], ["O", 0.4098, 0.5336, 0.9046], ["O", 0.535, 0.0077, 0.814], ["O", 0.638, 0.8343, 0.5662], ["Si", 0.6117, 0.7156, 0.7848], ["O", 0.2846, 0.2731, 0.2313], ["O", 0.6983, 0.0063, 0.435], ["O", 0.3704, 0.8265, 0.5697], ["Si", 0.539, 0.0828, 0.6726], ["Si", 0.5589, 0.1885, 0.5086], ["Si", 0.3134, 0.4898, 0.5975], ["O", 0.7701, 0.8074, 0.4389], ["O", 0.5691, 0.0883, 0.3725], ["O", 0.3441, 0.3367, 0.8373], ["O", 0.3985, 0.0766, 0.6516], ["O", 0.1441, 0.4133, 0.5885], ["O", 0.5249, 0.0884, 0.7289], ["Si", 0.3063, 0.7685, 0.3785], ["O", 0.6801, 0.22, 0.6559], ["Si", 0.965, 0.5272, 0.6969], ["O", 0.907, 0.4005, 0.7346], ["O", 0.8917, 0.692, 0.3879], ["O", 0.9468, 0.0074, 0.2048], ["O", 0.3049, 0.625, 0.3637], ["O", 0.7422, 0.9761, 0.8488], ["O", 0.0581, 0.3976, 0.3352], ["O", 0.3667, 0.1234, 0.3356], ["Zn", 0.7108, 0.9232, 0.6279], ["Si", 0.4539, 0.0422, 0.3309], ["O", 0.8627, 0.8547, 0.8988], ["Si", 0.8356, 0.8981, 0.8482], ["O", 0.0502, 0.2691, 0.2582], ["Si", 0.1382, 0.7646, 0.7688], ["Si", 0.2011, 0.2854, 0.2757], ["O", 0.0024, 0.6686, 0.3116], ["O", 0.0621, 0.3033, 0.7642], ["Si", 0.8207, 0.969, 0.4236], ["Si", 0.0472, 0.4813, 0.6027], ["O", 0.8494, 0.974, 0.3677], ["Si", 0.9216, 0.31, 0.7762], ["O", 0.7902, 0.1512, 0.7778], ["Si", 0.9567, 0.3166, 0.2903], ["O", 0.5283, 0.1004, 0.46], ["O", 0.8545, 0.5833, 0.4983], ["O", 0.613, 0.352, 0.4983], ["O", 0.146, 0.7275, 0.3915], ["O", 0.4223, 0.8505, 0.4192], ["Si", 0.3647, 0.4954, 0.8528], ["O", 0.1032, 0.9195, 0.3463], ["O", 0.121, 0.6582, 0.8094], ["O", 0.6579, 0.537, 0.4319], ["Si", 0.3633, 0.2497, 0.7967], ["O", 0.6503, 0.1444, 0.5409], ["Si", 0.7525, 0.3693, 0.6287], ["O", 0.8789, 0.3806, 0.5959], ["O", 0.9486, 0.3907, 0.8252], ["Zn", 0.4016, 0.7717, 0.6339], ["O", 0.3741, 0.3803, 0.604], ["O", 0.321, 0.424, 0.7276], ["O", 0.6291, 0.3822, 0.6021], ["Si", 0.5369, 0.4496, 0.6215], ["O", 0.3051, 0.8677, 0.7586], ["O", 0.2067, 0.1425, 0.4036], ["Si", 0.7968, 0.9109, 0.2302], ["O", 0.6313, 0.6076, 0.5159], ["O", 0.8897, 0.98, 0.6441], ["O", 0.192, 0.8361, 0.6241], ["O", 0.3529, 0.59, 0.6427], ["O", 0.2009, 0.1694, 0.7668], ["O", 0.2182, 0.4897, 0.8374], ["O", 0.4885, 0.3534, 0.7625], ["O", 0.103, 0.2093, 0.6843], ["O", 0.0479, 0.6864, 0.2225], ["Si", 0.054, 0.0007, 0.7782], ["O", 0.1617, 0.1643, 0.3139], ["Si", 0.0445, 0.602, 0.2689], ["O", 0.5419, 0.0716, 0.2824], ["O", 0.1957, 0.6129, 0.2803], ["Si", 0.0101, 0.0365, 0.681], ["Si", 0.0946, 0.5269, 0.8437], ["O", 0.4066, 0.1247, 0.5334], ["Si", 0.1701, 0.287, 0.7326], ["O", 0.4786, 0.6126, 0.8157], ["Si", 0.109, 0.0578, 0.4485], ["O", 0.0485, 0.6775, 0.7234], ["O", 0.9322, 0.4331, 0.2635], ["O", 0.1724, 0.8742, 0.5327], ["Si", 0.0384, 0.7563, 0.3598], ["O", 0.7141, 0.0002, 0.2343], ["O", 0.5961, 0.6269, 0.7376], ["O", 0.2065, 0.068, 0.5911], ["O", 0.083, 0.9031, 0.4436], ["O", 0.6259, 0.8654, 0.7688], ["Si", 0.6768, 0.0041, 0.8019], ["O", 0.5308, 0.429, 0.6771], ["Zn", 0.5597, 0.9536, 0.5489], ["Si", 0.5571, 0.0117, 0.4219], ["O", 0.5549, 0.9486, 0.6537], ["Si", 0.7418, 0.858, 0.3306], ["O", 0.9677, 0.0724, 0.4487], ["O", 0.8099, 0.1814, 0.3035], ["O", 0.6741, 0.7047, 0.3558], ["O", 0.6282, 0.9067, 0.3179], ["O", 0.8221, 0.8666, 0.2825], ["Zn", 0.9887, 0.7477, 0.4773], ["Si", 0.576, 0.6643, 0.5576], ["O", 0.0994, 0.6203, 0.5696], ["Si", 0.4329, 0.0184, 0.7756], ["O", 0.3767, 0.1118, 0.8032], ["Si", 0.6911, 0.5187, 0.4871], ["O", 0.955, 0.9866, 0.7349], ["O", 0.2942, 0.4406, 0.2991], ["O", 0.6165, 0.6148, 0.6066], ["Si", 0.2348, 0.9976, 0.6364], ["Si", 0.6726, 0.0424, 0.2836], ["O", 0.348, 0.7242, 0.9168], ["H", 0.0586, 0.6524, 0.1927], ["H", 0.718, 0.6957, 0.2011], ["H", 0.9891, 0.1058, 0.2128], ["H", 0.2634, 0.1807, 0.2217], ["H", 0.7872, 0.7714, 0.9128], ["H", 0.1664, 0.6304, 0.9094], ["H", 0.3809, 0.6512, 0.9133], ["H", 0.4159, 0.8084, 0.9012]]}, "structure_after_r2scan": {"lattice_angstrom": [[11.0, 0.0, 0.0], [-5.5, 9.526, 0.0], [0.0, 0.0, 28.661]], "sites_fractional": [["Mo", 0.1885, 0.6994, 0.0566], ["S", 0.8539, 0.3657, 0.0024], ["S", 0.8548, 0.3666, 0.1115], ["Mo", 0.3546, 0.0334, 0.0575], ["S", 0.0213, 0.6995, 0.0022], ["S", 0.0217, 0.6989, 0.1109], ["Mo", 0.1881, 0.1998, 0.0571], ["S", 0.8545, 0.8664, 0.0033], ["S", 0.855, 0.8655, 0.1107], ["Mo", 0.3543, 0.5324, 0.0564], ["S", 0.0213, 0.1995, 0.0025], ["S", 0.0215, 0.2007, 0.1115], ["Mo", 0.5212, 0.8661, 0.0571], ["S", 0.1875, 0.5321, 0.0022], ["S", 0.1882, 0.5329, 0.1113], ["Mo", 0.5208, 0.3661, 0.057], ["S", 0.1886, 0.0334, 0.0026], ["S", 0.1876, 0.0332, 0.1119], ["Mo", 0.6871, 0.6991, 0.057], ["S", 0.3543, 0.3654, 0.0023], ["S", 0.3546, 0.3668, 0.1114], ["Mo", 0.8546, 0.0333, 0.0572], ["S", 0.5213, 0.7, 0.0023], ["S", 0.5196, 0.6984, 0.1111], ["Mo", 0.6879, 0.1995, 0.0572], ["S", 0.3551, 0.8681, 0.003], ["S", 0.3543, 0.8656, 0.1116], ["Mo", 0.8543, 0.5325, 0.0568], ["S", 0.521, 0.1993, 0.0027], ["S", 0.5215, 0.2001, 0.1118], ["Mo", 0.0221, 0.8664, 0.0569], ["S", 0.6873, 0.5327, 0.0024], ["S", 0.6879, 0.533, 0.1115], ["Mo", 0.0211, 0.3665, 0.0569], ["S", 0.688, 0.033, 0.0026], ["S", 0.6879, 0.0325, 0.1117], ["O", 0.1228, 0.9728, 0.6759], ["Si", 0.737, 0.6796, 0.4039], ["O", 0.065, 0.5456, 0.8943], ["O", 0.071, 0.516, 0.6557], ["O", 0.7567, 0.7535, 0.8122], ["O", 0.3386, 0.8727, 0.3358], ["Si", 0.2089, 0.5197, 0.3211], ["O", 0.8273, 0.492, 0.6654], ["Si", 0.2087, 0.7811, 0.5688], ["O", 0.0876, 0.8672, 0.7804], ["Si", 0.2379, 0.0465, 0.5374], ["Si", 0.4872, 0.4551, 0.7248], ["O", 0.9889, 0.0021, 0.826], ["O", 0.4064, 0.5816, 0.5517], ["Si", 0.2001, 0.0853, 0.3516], ["O", 0.6944, 0.7691, 0.2034], ["O", 0.1773, 0.1129, 0.5008], ["O", 0.4109, 0.5288, 0.9025], ["O", 0.5365, 0.9999, 0.8119], ["O", 0.6373, 0.8298, 0.5661], ["Si", 0.6115, 0.7058, 0.7833], ["O", 0.2755, 0.2712, 0.2322], ["O", 0.6905, 0.0037, 0.4364], ["O", 0.3702, 0.8191, 0.566], ["Si", 0.5361, 0.0779, 0.6712], ["Si", 0.554, 0.1839, 0.5097], ["Si", 0.3128, 0.4852, 0.596], ["O", 0.7608, 0.8048, 0.4405], ["O", 0.5588, 0.0853, 0.3744], ["O", 0.3423, 0.328, 0.8357], ["O", 0.3947, 0.0721, 0.6511], ["O", 0.1439, 0.4087, 0.586], ["O", 0.5241, 0.0827, 0.7275], ["Si", 0.2979, 0.7652, 0.3792], ["O", 0.6767, 0.2143, 0.6536], ["Si", 0.9653, 0.5187, 0.6951], ["O", 0.9071, 0.388, 0.731], ["O", 0.8866, 0.6931, 0.3905], ["O", 0.9441, 0.0112, 0.2069], ["O", 0.2953, 0.6217, 0.3642], ["O", 0.7424, 0.967, 0.8469], ["O", 0.0489, 0.3969, 0.336], ["O", 0.3579, 0.1209, 0.3368], ["Zn", 0.7056, 0.9159, 0.6286], ["Si", 0.4454, 0.0401, 0.332], ["O", 0.8641, 0.8469, 0.8979], ["Si", 0.8348, 0.8881, 0.8476], ["O", 0.0407, 0.2685, 0.2591], ["Si", 0.1389, 0.7556, 0.7676], ["Si", 0.1908, 0.2829, 0.276], ["O", 0.9926, 0.6638, 0.3138], ["O", 0.0615, 0.2913, 0.7617], ["Si", 0.8138, 0.9671, 0.4253], ["Si", 0.0464, 0.4759, 0.6002], ["O", 0.8449, 0.973, 0.3697], ["Si", 0.9216, 0.2994, 0.7735], ["O", 0.79, 0.1405, 0.7751], ["Si", 0.9475, 0.3161, 0.291], ["O", 0.5154, 0.0893, 0.4624], ["O", 0.8537, 0.576, 0.4956], ["O", 0.6104, 0.3467, 0.4975], ["O", 0.1385, 0.7266, 0.3931], ["O", 0.4142, 0.8453, 0.4201], ["Si", 0.3636, 0.4881, 0.8513], ["O", 0.095, 0.918, 0.3474], ["O", 0.1222, 0.6504, 0.8083], ["O", 0.6512, 0.5345, 0.4324], ["Si", 0.3633, 0.2406, 0.7961], ["O", 0.6466, 0.14, 0.5414], ["Si", 0.7516, 0.3645, 0.627], ["O", 0.8777, 0.3758, 0.5939], ["O", 0.9479, 0.3819, 0.8218], ["Zn", 0.3921, 0.767, 0.6323], ["O", 0.3733, 0.3758, 0.6031], ["O", 0.3211, 0.4132, 0.7258], ["O", 0.6299, 0.38, 0.6001], ["Si", 0.5358, 0.444, 0.6209], ["O", 0.3054, 0.8602, 0.7568], ["O", 0.1978, 0.1413, 0.4043], ["Si", 0.7939, 0.9119, 0.2315], ["O", 0.6364, 0.6038, 0.5175], ["O", 0.8837, 0.9686, 0.6444], ["O", 0.198, 0.8295, 0.6224], ["O", 0.3512, 0.5869, 0.6408], ["O", 0.2007, 0.1587, 0.7654], ["O", 0.2165, 0.4796, 0.8349], ["O", 0.4882, 0.3427, 0.7614], ["O", 0.1049, 0.1964, 0.6827], ["O", 0.0384, 0.6912, 0.2252], ["Si", 0.0529, 0.9906, 0.7775], ["O", 0.1519, 0.163, 0.3149], ["Si", 0.0353, 0.6014, 0.2697], ["O", 0.5342, 0.069, 0.2839], ["O", 0.1866, 0.6123, 0.2812], ["Si", 0.0067, 0.0238, 0.6806], ["Si", 0.0932, 0.5167, 0.8419], ["O", 0.4044, 0.126, 0.5361], ["Si", 0.1708, 0.2754, 0.731], ["O", 0.4758, 0.6009, 0.8125], ["Si", 0.1028, 0.0571, 0.4496], ["O", 0.0499, 0.6674, 0.7221], ["O", 0.9233, 0.4327, 0.2642], ["O", 0.1729, 0.8717, 0.5314], ["Si", 0.0312, 0.7551, 0.3609], ["O", 0.7074, 0.9976, 0.2361], ["O", 0.5984, 0.617, 0.7361], ["O", 0.198, 0.0572, 0.5914], ["O", 0.0772, 0.9027, 0.4446], ["O", 0.6252, 0.8553, 0.7669], ["Si", 0.6772, 0.9943, 0.8], ["O", 0.5302, 0.4182, 0.676], ["Zn", 0.5598, 0.9486, 0.5472], ["Si", 0.5479, 0.0063, 0.423], ["O", 0.5495, 0.9427, 0.6519], ["Si", 0.7379, 0.859, 0.3318], ["O", 0.96, 0.0691, 0.4514], ["O", 0.8011, 0.1813, 0.305], ["O", 0.6692, 0.7049, 0.3568], ["O", 0.6232, 0.907, 0.3202], ["O", 0.8198, 0.8702, 0.2842], ["Zn", 0.9853, 0.741, 0.4745], ["Si", 0.5768, 0.6603, 0.5578], ["O", 0.0987, 0.6154, 0.5673], ["Si", 0.4332, 0.0103, 0.7744], ["O", 0.3761, 0.1023, 0.8024], ["Si", 0.6895, 0.5132, 0.4865], ["O", 0.953, 0.9778, 0.7346], ["O", 0.2846, 0.4381, 0.2996], ["O", 0.614, 0.6106, 0.6074], ["Si", 0.2311, 0.9877, 0.6358], ["Si", 0.6656, 0.0407, 0.2849], ["O", 0.3377, 0.7154, 0.9114], ["H", 0.0479, 0.6673, 0.1936], ["H", 0.723, 0.7008, 0.1983], ["H", 0.9782, 0.1106, 0.2099], ["H", 0.2468, 0.1815, 0.2181], ["H", 0.7901, 0.7772, 0.9169], ["H", 0.1528, 0.6164, 0.909], ["H", 0.3763, 0.6483, 0.911], ["H", 0.4156, 0.8096, 0.9112]]}, "definitions": "The barrier for holes is the channel's valence edge less the insulator's, and that for electrons is the insulator's conduction edge less the channel's. By our own rule, the glass's valence edge passes over one filled level for every 20 anions, which in oxides usually puts it 0.2 to 0.7 eV under the highest, and with nitrogen can put it further. Its conduction edge passes over up to as many empty levels that are spread over fewer than ten atoms.", "run_times": ["r²SCAN and HSE06 on the channel in our DFT code, 2 runs (3 to 12 atoms): 8 to 30 s each on 16 vCPUs (AMD EPYC, Intel Xeon).", "melt, quench and vibrations of the glass with PET-MAD, 6 runs (116 atoms): 1,247 to 2,965 s each on 4 vCPUs (AMD EPYC, Intel Xeon).", "r²SCAN relaxation of the glass in our DFT code, 6 runs (116 atoms): 167 to 259 s each on 16 vCPUs (AMD EPYC, Intel Xeon).", "levels of the glass in our DFT code, once with HSE06 and twice with dielectric-dependent PBE0, 6 runs (116 atoms): 216 to 389 s each on 16 vCPUs (AMD EPYC, Intel Xeon).", "melt and quench of the film with PET-MAD, 16 runs (140 atoms): 1,826 to 2,728 s each on 4 vCPUs (AMD EPYC).", "relaxation of the sheet on the film with PET-MAD and D3, 16 runs (176 atoms): 410 to 1,169 s each on 4 vCPUs (AMD EPYC).", "r²SCAN+rVV10 relaxation of the stack in our DFT code, 16 runs (176 atoms): 52 to 173 s each on 16 vCPUs (AMD EPYC, Intel Xeon)."]}